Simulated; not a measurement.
{"material": "amorphous Nb₀.₈Si₀.₂O₁.₇₅N₀.₄₄ on 4H-SiC", "family": "amorphous insulators on GaN and silicon carbide", "design": {"channel": "4H-SiC", "host": "Nb", "guest": "Si", "share": 0.2, "nitrogen": 0.2}, "what": "band alignment of amorphous Nb₀.₈Si₀.₂O₁.₇₅N₀.₄₄ on 4H-SiC(0001)", "method": "The line-up is the mean of 10 stacks in r²SCAN, and the insulator's edges are the median of 6 vibrating cells in dielectric-dependent PBE0. All were quenched with the learned potential PET-MAD. The channel's edges are HSE06's, with spin–orbit coupling. The code is our DFT code, but for the channel's lattice and spin–orbit shift and the permittivity, which are VASP's. The interfaces are abrupt, with no interlayer. A stack has a gap if r²SCAN gives it over 0.3 eV at its one k-point. The others are averaged in, and the barriers are unsound if they are the majority. The optical permittivity is from r²SCAN in VASP.", "check_against_measurements": {"summary": "Barriers for holes were compared with 18 photoemission values from three groups, mostly of simple oxides on GaN. A change of insulator within one group's values was 0.63 eV off, against 1.03 eV for predicting no change, but among the metal oxides alone it was hardly better than predicting no change. Barriers for electrons failed the same check (1.6 eV off, no better than no change), and oxynitrides, the interface's own dipole and the other properties are unchecked.", "properties": {"barrier for holes": {"bar": "missed, with an error in a change of 0.63 eV, where 0.5 was allowed and predicting no change gives 1.03", "least_change_taken_as_resolved": "0.65 eV"}}, "failed": {"barrier for electrons": "an error in a change of 1.63 eV, against a bar of 0.50 and 1.60 for predicting no change"}}, "known_limit": "Against 12 measured cases on GaN and SiC, ten of this method's conduction edges were within about 0.8 eV, as often high as low. MgO's was about 3 eV too low, and that of an oxide of Al and Ti 1.5 eV too high. So a change in the barrier for electrons between insulators was no better than predicting none.", "caveats": ["By our own rule, a cell is partly crystallised if its cations' strongest Bragg peak is over half a perfect crystal's. Glassy ones have 0.15 to 0.4 of it, and some lie between.", "The hybrid's gaps of these glasses can miss those of real films by about 2 eV either way. Silica's is 9.9 eV against a measured 8.9 (Afanas'ev and Stesmans, 2000), and MgO's barriers on GaN are 2.3 eV for holes and 0.1 for electrons, against a measured 1.2 and 2.8 (Supardan and colleagues, 2019)."], "percent_of_stacks_with_a_gap": 100.0, "channel_gap_ev": 3.137, "values": {"electron_barrier_ev": -0.286, "hole_barrier_ev": 1.172, "insulator_gap_ev": 4.023}, "standard_errors_of_sampling": {"electron_barrier_ev": 0.133, "hole_barrier_ev": 0.107, "insulator_gap_ev": 0.159}, "partly_crystallised_but_counted_with_the_rest": {"stacks": "0 of 10", "cells_of_the_glass": "0 of 6"}, "definitions": "The barrier for holes is the channel's valence edge less the insulator's, and that for electrons is the insulator's conduction edge less the channel's. By our own rule, the glass's valence edge passes over one filled level for every 20 anions, which in oxides usually puts it 0.2 to 0.7 eV under the highest, and with nitrogen can put it further. Its conduction edge passes over up to as many empty levels that are spread over fewer than ten atoms.", "run_times": ["r²SCAN and HSE06 on the channel's crystal in our DFT code (8 atoms): 8 s on 16 vCPUs (Intel Xeon).", "melt, quench and vibrations of the glass with PET-MAD, 6 runs (108 atoms): 2,073 to 2,268 s each on 4 vCPUs (AMD EPYC).", "r²SCAN relaxation of the glass in our DFT code, 6 runs (108 atoms): 486 to 886 s each on 16 vCPUs (AMD EPYC, Intel Xeon).", "levels of the glass in our DFT code, once with HSE06 and twice with dielectric-dependent PBE0, 6 runs (108 atoms): 306 to 888 s each on 16 vCPUs (AMD EPYC, Intel Xeon).", "melt and quench of the insulator on the channel with PET-MAD, 10 runs (274 atoms): 1,132 to 3,051 s each on 16 vCPUs (AMD EPYC).", "r²SCAN relaxation of the stack in our DFT code, 10 runs (370 atoms): 213 to 653 s each on 16 vCPUs (AMD EPYC, Intel Xeon)."]}